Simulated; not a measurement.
{"formula": "ScMgAu4Zn2", "space_group": "R-3m", "property": "relaxed structure and formation energy", "method": {"name": "r²SCAN", "program": "our DFT code", "known_error": "On alloys and other crystals with few anions or none in our tests, it missed measured formation enthalpies by 0.05 eV per atom and volumes by 1.5% on average. Its competing phases and elements may have used any of our builds. Put on one zero, their energies agreed within 0.13 meV per atom in nine of ten, but about one magnetic run in fifty ended in another state."}, "notes": ["A learned potential took the relaxation's first steps, and DFT finished it. No distortion of lower symmetry was looked for, except any that an order of spins or orbitals brings, so the crystal may be unstable against one.", "The values with spin–orbit coupling rest on a further run, with no atom moved. All the others leave it out. In our tests on six compounds, our DFT code and VASP differed by 0.01 eV per atom on average in the coupling's effect on the formation energy.", "The hull is built from a list of measured and predicted phases of these elements, in the same method. Most of those were relaxed by a learned potential and then loosely by DFT, which in a few left the potential's cell as it was.", "In our tests the cohesive energies of 22 transition metals missed by 0.4 eV per atom on average, and a compound carries its elements' errors in proportion.", "The states at the Fermi level are averaged over about 0.1 eV.", "A label such as Au1 counts that element's sites, in the structure's order.", "The formation energy is relative to hcp Sc (ferromagnetic in r²SCAN, unlike the real metal; the moments lower that metal by about 40 meV per Sc atom), hcp Mg, fcc Au and hcp Zn.", "Our list of phases has no other structure of this formula, so none was compared."], "structure": {"cell": {"a": 4.573, "c": 22.459}, "sites": [["Sc", "3a", 0, 0, 0], ["Mg", "3b", 0, 0, 0.5], ["Au", "6c", 0, 0, 0.1261], ["Au", "6c", 0, 0, 0.3774], ["Zn", "6c", 0, 0, 0.2507]], "relaxed_in": "r²SCAN", "before_relaxation": {"source": "a calculated one from the Alexandria database", "space_group": "R-3m", "cell": {"a": 4.607, "c": 22.87}, "sites": [["Sc", "3a", 0, 0, 0], ["Mg", "3b", 0, 0, 0.5], ["Au", "6c", 0, 0, 0.126], ["Au", "6c", 0, 0, 0.3792], ["Zn", "6c", 0, 0, 0.2512]]}}, "values": {"formation_energy_eV_per_atom": -0.522, "energy_above_hull_meV_per_atom": 34, "cohesive_energy_eV_per_atom": 3.32, "band_gap_eV": 0.0, "states_at_fermi_level_per_eV_per_atom": 0.34, "unenhanced_sommerfeld_coefficient_mJ_per_K2_per_mol_of_atoms": 0.79, "density_g_per_cm3": 12.1, "volume_Å3_per_atom": 16.95, "magnetic_order": "none", "formation_energy_with_spin_orbit_eV_per_atom": -0.533, "band_gap_with_spin_orbit_eV": 0.0, "states_at_fermi_level_with_spin_orbit_per_eV_per_atom": 0.33, "dimensions_of_bonding": 3, "is_polar": false, "nearest_neighbours_Å": {"Mg–Au": 2.75, "Au–Zn": 2.78, "Sc–Au": 2.82}, "neighbours": {"Sc": "8 Au (6 at 2.82 and 2 at 2.83 Å) and 6 Zn at 3.23 Å", "Mg": "8 Au (2 at 2.75 and 6 at 2.79 Å) and 6 Zn at 3.25 Å", "Au1": "3 Mg at 2.79 Å, 4 Zn (1 at 2.80 and 3 at 2.82 Å), 1 Sc at 2.83 Å and 6 Au (3 at 3.21 and 3 at 3.22 Å)", "Au2": "1 Mg at 2.75 Å, 4 Zn (3 at 2.78 and 1 at 2.85 Å), 3 Sc at 2.82 Å and 6 Au (3 at 3.22 and 3 at 3.30 Å)", "Zn": "8 Au at 2.78 to 2.85 Å, 3 Sc at 3.23 Å and 3 Mg at 3.25 Å"}, "lowest_mixture_of_other_formulas": [{"formula": "ScAu2", "space_group": "I4/mmm", "share_of_atoms": 0.375, "formation_energy_eV_per_atom": -0.874, "structure_is_from": "the Materials Project"}, {"formula": "AuZn3", "space_group": "Pm-3n", "share_of_atoms": 0.25, "formation_energy_eV_per_atom": -0.18, "structure_is_from": "the Materials Project"}, {"formula": "MgAu2Zn", "space_group": "P6_3/mmc", "share_of_atoms": 0.25, "formation_energy_eV_per_atom": -0.431, "structure_is_from": "OQMD"}, {"formula": "MgAu", "space_group": "Pm-3m", "share_of_atoms": 0.125, "formation_energy_eV_per_atom": -0.61, "structure_is_from": "the Materials Project"}], "energy_above_that_mixture_meV_per_atom": 34}, "notes_on_the_results": {"notes": ["No lower state came from starting with parallel or opposed spins."]}, "run_times": {"relaxation_and_ground_state": ["The learned potential PET-MAD, first guess at the structure, which DFT may not use (8 atoms): 12 s on 4 vCPUs (AMD EPYC).", "Our DFT code, r²SCAN single point, 7 runs: from 7 s (8 atoms, 256 k-points, light settings) to 26 s (16 atoms, 128 k-points, spin-polarised, light settings) on 4 vCPUs (AMD EPYC), summing to 1.7 min.", "Our DFT code, r²SCAN single point, 2 runs (16 atoms, 128 k-points, spin-polarised, light settings): 12 to 14 s each on 16 vCPUs (AMD EPYC).", "Our DFT code, r²SCAN relaxation (8 atoms, 256 k-points, 5 steps): 13 s on 4 vCPUs (AMD EPYC).", "Our DFT code, r²SCAN single point with band energies (8 atoms, 392 k-points, bands at 154 k-points): 21 s on 4 vCPUs (AMD EPYC).", "Our DFT code, r²SCAN single point with density of states (8 atoms, 196 k-points, 1,568-point k-mesh for the density of states): 25 s on 4 vCPUs (AMD EPYC).", "Our DFT code, r²SCAN+SOC single point with density of states (8 atoms, 196 k-points, 1,568-point k-mesh for the density of states): 16 s on 16 vCPUs (AMD EPYC).", "Together these used 23 vCPU-minutes."]}}